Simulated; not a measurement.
{"material": "amorphous Ga₀.₇Sc₀.₃O₁.₅ on GaN", "family": "amorphous insulators on GaN and silicon carbide", "design": {"channel": "GaN", "host": "Ga", "guest": "Sc", "share": 0.3, "nitrogen": 0}, "what": "one periodic stack of amorphous Ga₀.₇Sc₀.₃O₁.₅ and GaN(0001), with two interfaces", "formula": "Ga155Sc15H18N120O84", "method": "Quenched from the melt with the learned potential PET-MAD, and partly relaxed in r²SCAN with the channel's inner planes held. The barriers use this stack's line-up, HSE06 edges for the channel, and dielectric-dependent PBE0 edges for the vibrating glass. The channel is two mirrored halves, whose backs are capped with hydrogen and face each other across a gap.", "check_against_measurements": {"summary": "Barriers for holes were compared with 18 photoemission values from three groups, mostly of simple oxides on GaN. A change of insulator within one group's values was 0.63 eV off, against 1.03 eV for predicting no change, but among the metal oxides alone it was hardly better than predicting no change. Barriers for electrons failed the same check (1.6 eV off, no better than no change), and oxynitrides, the interface's own dipole and the other properties are unchecked.", "properties": {"barrier for holes": {"bar": "missed, with an error in a change of 0.63 eV, where 0.5 was allowed and predicting no change gives 1.03", "least_change_taken_as_resolved": "0.65 eV"}}, "failed": {"barrier for electrons": "an error in a change of 1.63 eV, against a bar of 0.50 and 1.60 for predicting no change"}}, "known_limit": "Against 12 measured cases on GaN and SiC, ten of this method's conduction edges were within about 0.8 eV, as often high as low. MgO's was about 3 eV too low, and that of an oxide of Al and Ti 1.5 eV too high. So a change in the barrier for electrons between insulators was no better than predicting none.", "caveats": ["By our own rule, a cell is partly crystallised if its cations' strongest Bragg peak is over half a perfect crystal's. Glassy ones have 0.15 to 0.4 of it, and some lie between.", "The hybrid's gaps of these glasses can miss those of real films by about 2 eV either way. Silica's is 9.9 eV against a measured 8.9 (Afanas'ev and Stesmans, 2000), and MgO's barriers on GaN are 2.3 eV for holes and 0.1 for electrons, against a measured 1.2 and 2.8 (Supardan and colleagues, 2019)."], "against_photoemission": "This very pair wasn't compared. In the check's Ga₂O₃ on GaN, the insulator's conduction edge over the channel's valence edge is 0.38 eV below one group's measured value, and the barrier for holes is within 0.1 eV of one group's measured value. This design may miss by another amount.", "quench_ps": 13.8, "partly_crystallised": false, "strongest_bragg_peak_of_the_cations": 0.415, "barriers_ev": {"electrons": 0.785, "holes": 1.199}, "r2scan_gap_at_one_k_point_ev": 2.349, "largest_force_left_ev_angstrom": 0.061, "structure_from_learned_potential": {"lattice_angstrom": [[9.567, 5.524, 0.0], [-9.567, 5.524, 0.0], [0.0, 0.0, 46.269]], "sites_fractional": [["Ga", 0.0045, 0.5019, 0.6058], ["Ga", 0.1765, 0.8366, 0.6087], ["Ga", 0.0031, 0.0008, 0.6064], ["Ga", 0.1682, 0.3304, 0.6054], ["Ga", 0.3365, 0.6642, 0.6057], ["Ga", 0.3375, 0.1708, 0.607], ["Ga", 0.5028, 0.4978, 0.6072], ["Ga", 0.6699, 0.8284, 0.6072], ["Ga", 0.502, 0.9997, 0.6063], ["Ga", 0.6714, 0.3329, 0.6038], ["Ga", 0.8365, 0.6638, 0.6077], ["Ga", 0.835, 0.1634, 0.6052], ["N", 0.171, 0.6687, 0.5926], ["N", 0.3371, 0.0032, 0.5929], ["N", 0.1685, 0.1649, 0.5919], ["N", 0.3366, 0.4971, 0.5922], ["N", 0.5044, 0.8326, 0.5934], ["N", 0.5043, 0.3345, 0.5923], ["N", 0.6695, 0.6633, 0.5928], ["N", 0.8344, 0.997, 0.5925], ["N", 0.6697, 0.1636, 0.5917], ["N", 0.8387, 0.5013, 0.5917], ["N", 0.0051, 0.8327, 0.5947], ["N", 0.0006, 0.332, 0.5927], ["Ga", 0.1673, 0.6675, 0.5505], ["Ga", 0.3334, 0.0004, 0.5508], ["Ga", 0.167, 0.1663, 0.5502], ["Ga", 0.3341, 0.4996, 0.5502], ["Ga", 0.5009, 0.8334, 0.5507], ["Ga", 0.4999, 0.3336, 0.5503], ["Ga", 0.6669, 0.6658, 0.5507], ["Ga", 0.8333, 0.9993, 0.5503], ["Ga", 0.6669, 0.1659, 0.5498], ["Ga", 0.8343, 0.5008, 0.55], ["Ga", 0.001, 0.8329, 0.5514], ["Ga", 0.0, 0.3334, 0.5502], ["N", 0.0, 0.5, 0.5364], ["N", 0.1667, 0.8333, 0.5364], ["N", 0.0, 0.0, 0.5364], ["N", 0.1667, 0.3333, 0.5364], ["N", 0.3333, 0.6667, 0.5364], ["N", 0.3333, 0.1667, 0.5364], ["N", 0.5, 0.5, 0.5364], ["N", 0.6667, 0.8333, 0.5364], ["N", 0.5, 0.0, 0.5364], ["N", 0.6667, 0.3333, 0.5364], ["N", 0.8333, 0.6667, 0.5364], ["N", 0.8333, 0.1667, 0.5364], ["Ga", 0.0, 0.5, 0.4941], ["Ga", 0.1667, 0.8333, 0.4941], ["Ga", 0.0, 0.0, 0.4941], ["Ga", 0.1667, 0.3333, 0.4941], ["Ga", 0.3333, 0.6667, 0.4941], ["Ga", 0.3333, 0.1667, 0.4941], ["Ga", 0.5, 0.5, 0.4941], ["Ga", 0.6667, 0.8333, 0.4941], ["Ga", 0.5, 0.0, 0.4941], ["Ga", 0.6667, 0.3333, 0.4941], ["Ga", 0.8333, 0.6667, 0.4941], ["Ga", 0.8333, 0.1667, 0.4941], ["N", 0.1667, 0.6667, 0.4803], ["N", 0.3333, 1.0, 0.4803], ["N", 0.1667, 0.1667, 0.4803], ["N", 0.3333, 0.5, 0.4803], ["N", 0.5, 0.8333, 0.4803], ["N", 0.5, 0.3333, 0.4803], ["N", 0.6667, 0.6667, 0.4803], ["N", 0.8333, 1.0, 0.4803], ["N", 0.6667, 0.1667, 0.4803], ["N", 0.8333, 0.5, 0.4803], ["N", 0.0, 0.8333, 0.4803], ["N", 1.0, 0.3333, 0.4803], ["Ga", 0.1667, 0.6667, 0.438], ["Ga", 0.3333, 1.0, 0.438], ["Ga", 0.1667, 0.1667, 0.438], ["Ga", 0.3333, 0.5, 0.438], ["Ga", 0.5, 0.8333, 0.438], ["Ga", 0.5, 0.3333, 0.438], ["Ga", 0.6667, 0.6667, 0.438], ["Ga", 0.8333, 1.0, 0.438], ["Ga", 0.6667, 0.1667, 0.438], ["Ga", 0.8333, 0.5, 0.438], ["Ga", 0.0, 0.8333, 0.438], ["Ga", 1.0, 0.3333, 0.438], ["N", 0.0, 0.5, 0.4242], ["N", 0.1667, 0.8333, 0.4242], ["N", 0.0, 0.0, 0.4242], ["N", 0.1667, 0.3333, 0.4242], ["N", 0.3333, 0.6667, 0.4242], ["N", 0.3333, 0.1667, 0.4242], ["N", 0.5, 0.5, 0.4242], ["N", 0.6667, 0.8333, 0.4242], ["N", 0.5, 0.0, 0.4242], ["N", 0.6667, 0.3333, 0.4242], ["N", 0.8333, 0.6667, 0.4242], ["N", 0.8333, 0.1667, 0.4242], ["Ga", 0.0, 0.5, 0.3819], ["Ga", 0.1667, 0.8333, 0.3819], ["Ga", 0.0, 0.0, 0.3819], ["Ga", 0.1667, 0.3333, 0.3819], ["Ga", 0.3333, 0.6667, 0.3819], ["Ga", 0.3333, 0.1667, 0.3819], ["Ga", 0.5, 0.5, 0.3819], ["Ga", 0.6667, 0.8333, 0.3819], ["Ga", 0.5, 0.0, 0.3819], ["Ga", 0.6667, 0.3333, 0.3819], ["Ga", 0.8333, 0.6667, 0.3819], ["Ga", 0.8333, 0.1667, 0.3819], ["N", 0.1667, 0.6667, 0.368], ["N", 0.3333, 1.0, 0.368], ["N", 0.1667, 0.1667, 0.368], ["N", 0.3333, 0.5, 0.368], ["N", 0.5, 0.8333, 0.368], ["N", 0.5, 0.3333, 0.368], ["N", 0.6667, 0.6667, 0.368], ["N", 0.8333, 1.0, 0.368], ["N", 0.6667, 0.1667, 0.368], ["N", 0.8333, 0.5, 0.368], ["N", 0.0, 0.8333, 0.368], ["N", 1.0, 0.3333, 0.368], ["H", 0.3333, 1.0, 0.346], ["H", 0.1667, 0.1667, 0.346], ["H", 0.3333, 0.5, 0.346], ["H", 0.5, 0.8333, 0.346], ["H", 0.6667, 0.6667, 0.346], ["H", 0.6667, 0.1667, 0.346], ["H", 0.8333, 0.5, 0.346], ["H", 0.0, 0.8333, 0.346], ["H", 1.0, 0.3333, 0.346], ["Ga", 0.9973, 0.498, 0.0006], ["Ga", 0.1651, 0.8353, 0.0009], ["Ga", 0.9989, 0.9972, 0.0007], ["Ga", 0.1711, 0.3369, 0.0009], ["Ga", 0.3342, 0.6667, 0.9994], ["Ga", 0.3333, 0.1655, 0.9992], ["Ga", 0.5022, 0.5003, 0.999], ["Ga", 0.6633, 0.8325, 0.0009], ["Ga", 0.4954, 0.9984, 0.9999], ["Ga", 0.6645, 0.3316, 0.9996], ["Ga", 0.833, 0.6686, 0.0002], ["Ga", 0.8336, 0.1659, 0.0018], ["N", 0.1655, 0.666, 0.0131], ["N", 0.3311, 0.9998, 0.0146], ["N", 0.1665, 0.1661, 0.0136], ["N", 0.3374, 0.5022, 0.0136], ["N", 0.497, 0.8332, 0.0144], ["N", 0.4998, 0.3337, 0.0133], ["N", 0.6652, 0.6657, 0.0141], ["N", 0.8322, 0.9986, 0.0141], ["N", 0.6652, 0.165, 0.0135], ["N", 0.831, 0.4998, 0.0135], ["N", 0.9989, 0.833, 0.0147], ["N", 0.0016, 0.3342, 0.0146], ["Ga", 0.1669, 0.6668, 0.0558], ["Ga", 0.3332, 0.0002, 0.0562], ["Ga", 0.1671, 0.1665, 0.0558], ["Ga", 0.3346, 0.5007, 0.0559], ["Ga", 0.4994, 0.8333, 0.0561], ["Ga", 0.5, 0.3335, 0.0556], ["Ga", 0.6662, 0.6661, 0.056], ["Ga", 0.8332, 0.9995, 0.0563], ["Ga", 0.666, 0.1663, 0.0559], ["Ga", 0.8329, 0.5001, 0.0559], ["Ga", 0.9999, 0.8332, 0.0565], ["Ga", 0.0007, 0.3338, 0.0565], ["N", 0.0, 0.5, 0.07], ["N", 0.1667, 0.8333, 0.07], ["N", 0.0, 0.0, 0.07], ["N", 0.1667, 0.3333, 0.07], ["N", 0.3333, 0.6667, 0.07], ["N", 0.3333, 0.1667, 0.07], ["N", 0.5, 0.5, 0.07], ["N", 0.6667, 0.8333, 0.07], ["N", 0.5, 0.0, 0.07], ["N", 0.6667, 0.3333, 0.07], ["N", 0.8333, 0.6667, 0.07], ["N", 0.8333, 0.1667, 0.07], ["Ga", 0.0, 0.5, 0.1123], ["Ga", 0.1667, 0.8333, 0.1123], ["Ga", 0.0, 0.0, 0.1123], ["Ga", 0.1667, 0.3333, 0.1123], ["Ga", 0.3333, 0.6667, 0.1123], ["Ga", 0.3333, 0.1667, 0.1123], ["Ga", 0.5, 0.5, 0.1123], ["Ga", 0.6667, 0.8333, 0.1123], ["Ga", 0.5, 0.0, 0.1123], ["Ga", 0.6667, 0.3333, 0.1123], ["Ga", 0.8333, 0.6667, 0.1123], ["Ga", 0.8333, 0.1667, 0.1123], ["N", 0.1667, 0.6667, 0.1261], ["N", 0.3333, 1.0, 0.1261], ["N", 0.1667, 0.1667, 0.1261], ["N", 0.3333, 0.5, 0.1261], ["N", 0.5, 0.8333, 0.1261], ["N", 0.5, 0.3333, 0.1261], ["N", 0.6667, 0.6667, 0.1261], ["N", 0.8333, 1.0, 0.1261], ["N", 0.6667, 0.1667, 0.1261], ["N", 0.8333, 0.5, 0.1261], ["N", 0.0, 0.8333, 0.1261], ["N", 1.0, 0.3333, 0.1261], ["Ga", 0.1667, 0.6667, 0.1684], ["Ga", 0.3333, 1.0, 0.1684], ["Ga", 0.1667, 0.1667, 0.1684], ["Ga", 0.3333, 0.5, 0.1684], ["Ga", 0.5, 0.8333, 0.1684], ["Ga", 0.5, 0.3333, 0.1684], ["Ga", 0.6667, 0.6667, 0.1684], ["Ga", 0.8333, 1.0, 0.1684], ["Ga", 0.6667, 0.1667, 0.1684], ["Ga", 0.8333, 0.5, 0.1684], ["Ga", 0.0, 0.8333, 0.1684], ["Ga", 1.0, 0.3333, 0.1684], ["N", 0.0, 0.5, 0.1822], ["N", 0.1667, 0.8333, 0.1822], ["N", 0.0, 0.0, 0.1822], ["N", 0.1667, 0.3333, 0.1822], ["N", 0.3333, 0.6667, 0.1822], ["N", 0.3333, 0.1667, 0.1822], ["N", 0.5, 0.5, 0.1822], ["N", 0.6667, 0.8333, 0.1822], ["N", 0.5, 0.0, 0.1822], ["N", 0.6667, 0.3333, 0.1822], ["N", 0.8333, 0.6667, 0.1822], ["N", 0.8333, 0.1667, 0.1822], ["Ga", 0.0, 0.5, 0.2245], ["Ga", 0.1667, 0.8333, 0.2245], ["Ga", 0.0, 0.0, 0.2245], ["Ga", 0.1667, 0.3333, 0.2245], ["Ga", 0.3333, 0.6667, 0.2245], ["Ga", 0.3333, 0.1667, 0.2245], ["Ga", 0.5, 0.5, 0.2245], ["Ga", 0.6667, 0.8333, 0.2245], ["Ga", 0.5, 0.0, 0.2245], ["Ga", 0.6667, 0.3333, 0.2245], ["Ga", 0.8333, 0.6667, 0.2245], ["Ga", 0.8333, 0.1667, 0.2245], ["N", 0.1667, 0.6667, 0.2384], ["N", 0.3333, 1.0, 0.2384], ["N", 0.1667, 0.1667, 0.2384], ["N", 0.3333, 0.5, 0.2384], ["N", 0.5, 0.8333, 0.2384], ["N", 0.5, 0.3333, 0.2384], ["N", 0.6667, 0.6667, 0.2384], ["N", 0.8333, 1.0, 0.2384], ["N", 0.6667, 0.1667, 0.2384], ["N", 0.8333, 0.5, 0.2384], ["N", 0.0, 0.8333, 0.2384], ["N", 1.0, 0.3333, 0.2384], ["H", 0.3333, 1.0, 0.2604], ["H", 0.1667, 0.1667, 0.2604], ["H", 0.3333, 0.5, 0.2604], ["H", 0.5, 0.8333, 0.2604], ["H", 0.6667, 0.6667, 0.2604], ["H", 0.6667, 0.1667, 0.2604], ["H", 0.8333, 0.5, 0.2604], ["H", 0.0, 0.8333, 0.2604], ["H", 1.0, 0.3333, 0.2604], ["O", 0.7033, 0.82, 0.6466], ["Ga", 0.6217, 0.5927, 0.8218], ["Ga", 0.7144, 0.8178, 0.7245], ["O", 0.6747, 0.7565, 0.8004], ["O", 0.134, 0.1409, 0.8597], ["O", 0.5523, 0.6989, 0.7009], ["O", 0.5223, 0.0232, 0.6459], ["O", 0.162, 0.6685, 0.8565], ["O", 0.2954, 0.4, 0.7655], ["O", 0.0286, 0.1896, 0.9088], ["O", 0.3351, 0.3703, 0.6934], ["O", 0.3591, 0.163, 0.9603], ["O", 0.3683, 0.6714, 0.8022], ["O", 0.4291, 0.464, 0.8225], ["O", 0.4925, 0.2833, 0.8562], ["O", 0.0506, 0.9606, 0.701], ["Sc", 0.117, 0.9744, 0.831], ["O", 0.4986, 0.805, 0.8572], ["O", 0.7919, 0.7729, 0.9111], ["Ga", 0.9891, 0.7808, 0.7117], ["Sc", 0.4889, 0.8364, 0.9357], ["O", 0.3371, 0.194, 0.6459], ["O", 0.4997, 0.2924, 0.7283], ["Ga", 0.6795, 0.3674, 0.8692], ["O", 0.4936, 0.6533, 0.916], ["Ga", 0.7497, 0.1117, 0.8879], ["Ga", 0.3832, 0.9812, 0.6743], ["O", 0.8006, 0.7191, 0.7085], ["O", 0.5451, 0.9569, 0.8052], ["O", 0.0647, 0.2249, 0.6986], ["O", 0.0009, 0.0238, 0.6462], ["Ga", 0.6851, 0.1791, 0.6632], ["O", 0.3101, 0.9628, 0.855], ["Ga", 0.6771, 0.3136, 0.718], ["O", 0.0111, 0.8281, 0.8624], ["O", 0.575, 0.8365, 0.748], ["Ga", 0.1944, 0.6755, 0.6666], ["Ga", 0.4386, 0.7601, 0.7179], ["O", 0.8205, 0.0863, 0.852], ["O", 0.8237, 0.6349, 0.6474], ["Ga", 0.833, 0.9846, 0.6636], ["O", 0.1636, 0.3304, 0.6453], ["O", 0.1505, 0.8393, 0.9607], ["O", 0.0267, 0.3619, 0.8571], ["Ga", 0.1819, 0.1624, 0.8985], ["O", 0.8593, 0.1861, 0.9614], ["Sc", 0.9881, 0.0655, 0.7284], ["O", 0.0091, 0.5097, 0.6463], ["Ga", 0.0723, 0.7261, 0.7867], ["O", 0.3155, 0.0876, 0.6929], ["Sc", 0.0102, 0.3376, 0.6733], ["O", 0.6735, 0.4475, 0.9033], ["Ga", 0.6824, 0.3244, 0.7879], ["O", 0.5145, 0.5026, 0.9577], ["O", 0.3268, 0.6424, 0.6451], ["O", 0.7665, 0.3376, 0.7535], ["O", 0.2883, 0.6314, 0.7382], ["Ga", 0.8668, 0.8765, 0.7916], ["O", 0.6876, 0.6594, 0.8575], ["Ga", 0.44, 0.2956, 0.818], ["O", 0.6803, 0.4557, 0.6903], ["O", 0.3852, 0.9912, 0.7483], ["Ga", 0.9899, 0.8405, 0.9381], ["O", 0.639, 0.1635, 0.8634], ["Ga", 0.3241, 0.9994, 0.9393], ["Ga", 0.0103, 0.5122, 0.8402], ["O", 0.4544, 0.1374, 0.911], ["O", 0.9822, 0.4896, 0.9601], ["O", 0.6338, 0.8156, 0.9619], ["Ga", 0.6907, 0.1013, 0.8275], ["Sc", 0.5083, 0.3259, 0.9316], ["O", 0.6713, 0.3242, 0.9592], ["Ga", 0.1645, 0.2106, 0.7797], ["O", 0.996, 0.0033, 0.9601], ["O", 0.2453, 0.8602, 0.8032], ["O", 0.0226, 0.5444, 0.8001], ["O", 0.2613, 0.162, 0.8069], ["Ga", 0.3231, 0.484, 0.6633], ["O", 0.5727, 0.1485, 0.6942], ["Ga", 0.3262, 0.4844, 0.9329], ["Sc", 0.2125, 0.4092, 0.7267], ["Sc", 0.1667, 0.1353, 0.6736], ["O", 0.3047, 0.8325, 0.9165], ["O", 0.5097, 0.1804, 0.8005], ["O", 0.8318, 0.7041, 0.9613], ["Sc", 0.3432, 0.7884, 0.8356], ["O", 0.008, 0.698, 0.9136], ["Sc", 0.8438, 0.6636, 0.8828], ["Ga", 0.0141, 0.1724, 0.9484], ["O", 0.2218, 0.8422, 0.6478], ["Ga", 0.828, 0.3285, 0.9455], ["O", 0.4656, 0.973, 0.9608], ["O", 0.1587, 0.9916, 0.9137], ["Ga", 0.6649, 0.6853, 0.9423], ["O", 0.1773, 0.505, 0.9147], ["O", 0.6401, 0.4461, 0.8064], ["O", 0.8365, 0.3385, 0.6891], ["Ga", 0.4482, 0.1112, 0.8725], ["O", 0.0071, 0.2031, 0.76], ["O", 0.3457, 0.8178, 0.6934], ["Sc", 0.6717, 0.6441, 0.6733], ["O", 0.6915, 0.3298, 0.643], ["O", 0.9761, 0.8041, 0.8032], ["O", 0.829, 0.1485, 0.6478], ["Ga", 0.4069, 0.0016, 0.786], ["Ga", 0.3003, 0.4826, 0.8002], ["O", 0.1865, 0.1196, 0.7472], ["O", 0.4962, 0.5027, 0.6481], ["Ga", 0.8365, 0.4873, 0.6655], ["Ga", 0.0205, 0.195, 0.8387], ["O", 0.8017, 0.9845, 0.7022], ["Sc", 0.4731, 0.3074, 0.6817], ["O", 0.0435, 0.6589, 0.6941], ["O", 0.3209, 0.6526, 0.9591], ["O", 0.8556, 0.8956, 0.7533], ["Sc", 0.1474, 0.6533, 0.9378], ["O", 0.8511, 0.5004, 0.8567], ["O", 0.7948, 0.2613, 0.8068], ["O", 0.0562, 0.7275, 0.747], ["O", 0.8478, 0.2886, 0.9069], ["O", 0.6498, 0.9495, 0.9064], ["Ga", 0.1192, 0.6191, 0.7277], ["Ga", 0.0396, 0.3585, 0.8961], ["Sc", 0.9567, 0.3434, 0.7742], ["Sc", 0.616, 0.7689, 0.8822], ["O", 0.187, 0.5103, 0.6881], ["O", 0.9814, 0.0409, 0.8118], ["O", 0.1179, 0.3308, 0.8081], ["O", 0.1765, 0.3338, 0.9609], ["Ga", 0.5402, 0.7984, 0.7863], ["Ga", 0.3435, 0.118, 0.7333], ["O", 0.3313, 0.3301, 0.9131], ["Sc", 0.1623, 0.8215, 0.8841], ["O", 0.0408, 0.4358, 0.7381]]}, "structure_after_r2scan": {"lattice_angstrom": [[9.567, 5.524, 0.0], [-9.567, 5.524, 0.0], [0.0, 0.0, 46.269]], "sites_fractional": [["Ga", 0.0025, 0.5023, 0.6058], ["Ga", 0.1744, 0.8367, 0.6083], ["Ga", 0.0014, 0.0013, 0.6065], ["Ga", 0.1659, 0.3304, 0.6054], ["Ga", 0.3344, 0.6644, 0.6055], ["Ga", 0.3357, 0.1709, 0.607], ["Ga", 0.5009, 0.4983, 0.607], ["Ga", 0.6685, 0.8289, 0.6069], ["Ga", 0.5, 0.0002, 0.6061], ["Ga", 0.6703, 0.3336, 0.6035], ["Ga", 0.8348, 0.6642, 0.6075], ["Ga", 0.833, 0.1637, 0.6053], ["N", 0.1693, 0.6688, 0.5924], ["N", 0.3354, 0.0035, 0.5927], ["N", 0.1669, 0.1653, 0.592], ["N", 0.3346, 0.4972, 0.5922], ["N", 0.5028, 0.833, 0.5934], ["N", 0.5029, 0.3348, 0.5923], ["N", 0.668, 0.6637, 0.5928], ["N", 0.8331, 0.9978, 0.5925], ["N", 0.6683, 0.164, 0.5916], ["N", 0.8375, 0.5021, 0.5915], ["N", 0.0034, 0.8334, 0.5946], ["N", 0.9987, 0.3322, 0.5927], ["Ga", 0.167, 0.6675, 0.5505], ["Ga", 0.3332, 0.0005, 0.5507], ["Ga", 0.1669, 0.1663, 0.5503], ["Ga", 0.3338, 0.4996, 0.5503], ["Ga", 0.5008, 0.8335, 0.5507], ["Ga", 0.4997, 0.3337, 0.5503], ["Ga", 0.6668, 0.6659, 0.5507], ["Ga", 0.8332, 0.9995, 0.5503], ["Ga", 0.6668, 0.1659, 0.5498], ["Ga", 0.8344, 0.5011, 0.55], ["Ga", 0.0007, 0.8331, 0.5514], ["Ga", 0.9998, 0.3334, 0.5503], ["N", 0.0, 0.5, 0.5364], ["N", 0.1667, 0.8333, 0.5364], ["N", 0.0, 0.0, 0.5364], ["N", 0.1667, 0.3333, 0.5364], ["N", 0.3333, 0.6667, 0.5364], ["N", 0.3333, 0.1667, 0.5364], ["N", 0.5, 0.5, 0.5364], ["N", 0.6667, 0.8333, 0.5364], ["N", 0.5, 0.0, 0.5364], ["N", 0.6667, 0.3333, 0.5364], ["N", 0.8333, 0.6667, 0.5364], ["N", 0.8333, 0.1667, 0.5364], ["Ga", 0.0, 0.5, 0.4941], ["Ga", 0.1667, 0.8333, 0.4941], ["Ga", 0.0, 0.0, 0.4941], ["Ga", 0.1667, 0.3333, 0.4941], ["Ga", 0.3333, 0.6667, 0.4941], ["Ga", 0.3333, 0.1667, 0.4941], ["Ga", 0.5, 0.5, 0.4941], ["Ga", 0.6667, 0.8333, 0.4941], ["Ga", 0.5, 0.0, 0.4941], ["Ga", 0.6667, 0.3333, 0.4941], ["Ga", 0.8333, 0.6667, 0.4941], ["Ga", 0.8333, 0.1667, 0.4941], ["N", 0.1667, 0.6667, 0.4803], ["N", 0.3333, 1.0, 0.4803], ["N", 0.1667, 0.1667, 0.4803], ["N", 0.3333, 0.5, 0.4803], ["N", 0.5, 0.8333, 0.4803], ["N", 0.5, 0.3333, 0.4803], ["N", 0.6667, 0.6667, 0.4803], ["N", 0.8333, 1.0, 0.4803], ["N", 0.6667, 0.1667, 0.4803], ["N", 0.8333, 0.5, 0.4803], ["N", 0.0, 0.8333, 0.4803], ["N", 1.0, 0.3333, 0.4803], ["Ga", 0.1667, 0.6667, 0.438], ["Ga", 0.3333, 1.0, 0.438], ["Ga", 0.1667, 0.1667, 0.438], ["Ga", 0.3333, 0.5, 0.438], ["Ga", 0.5, 0.8333, 0.438], ["Ga", 0.5, 0.3333, 0.438], ["Ga", 0.6667, 0.6667, 0.438], ["Ga", 0.8333, 1.0, 0.438], ["Ga", 0.6667, 0.1667, 0.438], ["Ga", 0.8333, 0.5, 0.438], ["Ga", 0.0, 0.8333, 0.438], ["Ga", 1.0, 0.3333, 0.438], ["N", 0.0, 0.5, 0.4242], ["N", 0.1667, 0.8333, 0.4242], ["N", 0.0, 0.0, 0.4242], ["N", 0.1667, 0.3333, 0.4242], ["N", 0.3333, 0.6667, 0.4242], ["N", 0.3333, 0.1667, 0.4242], ["N", 0.5, 0.5, 0.4242], ["N", 0.6667, 0.8333, 0.4242], ["N", 0.5, 0.0, 0.4242], ["N", 0.6667, 0.3333, 0.4242], ["N", 0.8333, 0.6667, 0.4242], ["N", 0.8333, 0.1667, 0.4242], ["Ga", 0.0, 0.5, 0.3819], ["Ga", 0.1667, 0.8333, 0.3819], ["Ga", 0.0, 0.0, 0.3819], ["Ga", 0.1667, 0.3333, 0.3819], ["Ga", 0.3333, 0.6667, 0.3819], ["Ga", 0.3333, 0.1667, 0.3819], ["Ga", 0.5, 0.5, 0.3819], ["Ga", 0.6667, 0.8333, 0.3819], ["Ga", 0.5, 0.0, 0.3819], ["Ga", 0.6667, 0.3333, 0.3819], ["Ga", 0.8333, 0.6667, 0.3819], ["Ga", 0.8333, 0.1667, 0.3819], ["N", 0.1667, 0.6667, 0.368], ["N", 0.3333, 1.0, 0.368], ["N", 0.1667, 0.1667, 0.368], ["N", 0.3333, 0.5, 0.368], ["N", 0.5, 0.8333, 0.368], ["N", 0.5, 0.3333, 0.368], ["N", 0.6667, 0.6667, 0.368], ["N", 0.8333, 1.0, 0.368], ["N", 0.6667, 0.1667, 0.368], ["N", 0.8333, 0.5, 0.368], ["N", 0.0, 0.8333, 0.368], ["N", 1.0, 0.3333, 0.368], ["H", 0.3333, 1.0, 0.346], ["H", 0.1667, 0.1667, 0.346], ["H", 0.3333, 0.5, 0.346], ["H", 0.5, 0.8333, 0.346], ["H", 0.6667, 0.6667, 0.346], ["H", 0.6667, 0.1667, 0.346], ["H", 0.8333, 0.5, 0.346], ["H", 0.0, 0.8333, 0.346], ["H", 1.0, 0.3333, 0.346], ["Ga", 0.9947, 0.4978, 0.0004], ["Ga", 0.1649, 0.836, 0.0014], ["Ga", 0.9979, 0.9988, 0.0008], ["Ga", 0.1708, 0.3386, 0.0005], ["Ga", 0.3307, 0.6671, 0.9993], ["Ga", 0.3321, 0.1656, 0.9991], ["Ga", 0.5031, 0.501, 0.9988], ["Ga", 0.6604, 0.8318, 0.0006], ["Ga", 0.4945, 0.9988, 0.9996], ["Ga", 0.6623, 0.332, 0.9994], ["Ga", 0.8333, 0.671, 0.0003], ["Ga", 0.8323, 0.1664, 0.0019], ["N", 0.1623, 0.6656, 0.0134], ["N", 0.3311, 0.0007, 0.0146], ["N", 0.1659, 0.1678, 0.0134], ["N", 0.3375, 0.5035, 0.0131], ["N", 0.4951, 0.8334, 0.0143], ["N", 0.4981, 0.3335, 0.0134], ["N", 0.6653, 0.6669, 0.0141], ["N", 0.8302, 0.9983, 0.0138], ["N", 0.6642, 0.1657, 0.0134], ["N", 0.8292, 0.5007, 0.0134], ["N", 0.999, 0.835, 0.0148], ["N", 0.0011, 0.3349, 0.0144], ["Ga", 0.1663, 0.6665, 0.0559], ["Ga", 0.3334, 0.0005, 0.0562], ["Ga", 0.1671, 0.1669, 0.0558], ["Ga", 0.3346, 0.5009, 0.0557], ["Ga", 0.4991, 0.8334, 0.056], ["Ga", 0.4997, 0.3335, 0.0557], ["Ga", 0.6662, 0.6663, 0.056], ["Ga", 0.8328, 0.9994, 0.0562], ["Ga", 0.6657, 0.1663, 0.0559], ["Ga", 0.8325, 0.5002, 0.0558], ["Ga", 0.9998, 0.8334, 0.0566], ["Ga", 0.0007, 0.334, 0.0564], ["N", 0.0, 0.5, 0.07], ["N", 0.1667, 0.8333, 0.07], ["N", 0.0, 0.0, 0.07], ["N", 0.1667, 0.3333, 0.07], ["N", 0.3333, 0.6667, 0.07], ["N", 0.3333, 0.1667, 0.07], ["N", 0.5, 0.5, 0.07], ["N", 0.6667, 0.8333, 0.07], ["N", 0.5, 0.0, 0.07], ["N", 0.6667, 0.3333, 0.07], ["N", 0.8333, 0.6667, 0.07], ["N", 0.8333, 0.1667, 0.07], ["Ga", 0.0, 0.5, 0.1123], ["Ga", 0.1667, 0.8333, 0.1123], ["Ga", 0.0, 0.0, 0.1123], ["Ga", 0.1667, 0.3333, 0.1123], ["Ga", 0.3333, 0.6667, 0.1123], ["Ga", 0.3333, 0.1667, 0.1123], ["Ga", 0.5, 0.5, 0.1123], ["Ga", 0.6667, 0.8333, 0.1123], ["Ga", 0.5, 0.0, 0.1123], ["Ga", 0.6667, 0.3333, 0.1123], ["Ga", 0.8333, 0.6667, 0.1123], ["Ga", 0.8333, 0.1667, 0.1123], ["N", 0.1667, 0.6667, 0.1261], ["N", 0.3333, 1.0, 0.1261], ["N", 0.1667, 0.1667, 0.1261], ["N", 0.3333, 0.5, 0.1261], ["N", 0.5, 0.8333, 0.1261], ["N", 0.5, 0.3333, 0.1261], ["N", 0.6667, 0.6667, 0.1261], ["N", 0.8333, 1.0, 0.1261], ["N", 0.6667, 0.1667, 0.1261], ["N", 0.8333, 0.5, 0.1261], ["N", 0.0, 0.8333, 0.1261], ["N", 1.0, 0.3333, 0.1261], ["Ga", 0.1667, 0.6667, 0.1684], ["Ga", 0.3333, 1.0, 0.1684], ["Ga", 0.1667, 0.1667, 0.1684], ["Ga", 0.3333, 0.5, 0.1684], ["Ga", 0.5, 0.8333, 0.1684], ["Ga", 0.5, 0.3333, 0.1684], ["Ga", 0.6667, 0.6667, 0.1684], ["Ga", 0.8333, 1.0, 0.1684], ["Ga", 0.6667, 0.1667, 0.1684], ["Ga", 0.8333, 0.5, 0.1684], ["Ga", 0.0, 0.8333, 0.1684], ["Ga", 1.0, 0.3333, 0.1684], ["N", 0.0, 0.5, 0.1822], ["N", 0.1667, 0.8333, 0.1822], ["N", 0.0, 0.0, 0.1822], ["N", 0.1667, 0.3333, 0.1822], ["N", 0.3333, 0.6667, 0.1822], ["N", 0.3333, 0.1667, 0.1822], ["N", 0.5, 0.5, 0.1822], ["N", 0.6667, 0.8333, 0.1822], ["N", 0.5, 0.0, 0.1822], ["N", 0.6667, 0.3333, 0.1822], ["N", 0.8333, 0.6667, 0.1822], ["N", 0.8333, 0.1667, 0.1822], ["Ga", 0.0, 0.5, 0.2245], ["Ga", 0.1667, 0.8333, 0.2245], ["Ga", 0.0, 0.0, 0.2245], ["Ga", 0.1667, 0.3333, 0.2245], ["Ga", 0.3333, 0.6667, 0.2245], ["Ga", 0.3333, 0.1667, 0.2245], ["Ga", 0.5, 0.5, 0.2245], ["Ga", 0.6667, 0.8333, 0.2245], ["Ga", 0.5, 0.0, 0.2245], ["Ga", 0.6667, 0.3333, 0.2245], ["Ga", 0.8333, 0.6667, 0.2245], ["Ga", 0.8333, 0.1667, 0.2245], ["N", 0.1667, 0.6667, 0.2384], ["N", 0.3333, 1.0, 0.2384], ["N", 0.1667, 0.1667, 0.2384], ["N", 0.3333, 0.5, 0.2384], ["N", 0.5, 0.8333, 0.2384], ["N", 0.5, 0.3333, 0.2384], ["N", 0.6667, 0.6667, 0.2384], ["N", 0.8333, 1.0, 0.2384], ["N", 0.6667, 0.1667, 0.2384], ["N", 0.8333, 0.5, 0.2384], ["N", 0.0, 0.8333, 0.2384], ["N", 1.0, 0.3333, 0.2384], ["H", 0.3333, 1.0, 0.2604], ["H", 0.1667, 0.1667, 0.2604], ["H", 0.3333, 0.5, 0.2604], ["H", 0.5, 0.8333, 0.2604], ["H", 0.6667, 0.6667, 0.2604], ["H", 0.6667, 0.1667, 0.2604], ["H", 0.8333, 0.5, 0.2604], ["H", 0.0, 0.8333, 0.2604], ["H", 1.0, 0.3333, 0.2604], ["O", 0.699, 0.8205, 0.6463], ["Ga", 0.6082, 0.5888, 0.8208], ["Ga", 0.7041, 0.8145, 0.7242], ["O", 0.6605, 0.7535, 0.7998], ["O", 0.1207, 0.1368, 0.8593], ["O", 0.5428, 0.697, 0.7006], ["O", 0.5167, 0.0267, 0.6455], ["O", 0.149, 0.665, 0.8563], ["O", 0.2802, 0.3965, 0.7653], ["O", 0.0197, 0.187, 0.9087], ["O", 0.328, 0.3691, 0.693], ["O", 0.3543, 0.1615, 0.9601], ["O", 0.3532, 0.6685, 0.8011], ["O", 0.4157, 0.4605, 0.8215], ["O", 0.4806, 0.2806, 0.8554], ["O", 0.0426, 0.9594, 0.7009], ["Sc", 0.1033, 0.9696, 0.8306], ["O", 0.4848, 0.7964, 0.8558], ["O", 0.7575, 0.7531, 0.9094], ["Ga", 0.9815, 0.7797, 0.7118], ["Sc", 0.4764, 0.8271, 0.9357], ["O", 0.3328, 0.1928, 0.6459], ["O", 0.4931, 0.292, 0.7285], ["Ga", 0.6674, 0.363, 0.8684], ["O", 0.461, 0.64, 0.9157], ["Ga", 0.7299, 0.1, 0.8873], ["Ga", 0.3761, 0.9822, 0.6738], ["O", 0.7934, 0.7192, 0.7077], ["O", 0.5301, 0.9536, 0.805], ["O", 0.0574, 0.2248, 0.699], ["O", 0.9963, 0.0261, 0.6461], ["Ga", 0.6803, 0.1805, 0.6631], ["O", 0.2964, 0.9599, 0.8548], ["Ga", 0.6706, 0.3146, 0.7178], ["O", 0.9987, 0.8247, 0.8624], ["O", 0.5657, 0.8366, 0.7476], ["Ga", 0.1889, 0.6757, 0.6665], ["Ga", 0.4304, 0.7607, 0.7175], ["O", 0.8064, 0.0828, 0.8516], ["O", 0.8187, 0.6352, 0.6471], ["Ga", 0.8278, 0.9844, 0.6636], ["O", 0.1581, 0.3301, 0.6452], ["O", 0.1513, 0.8414, 0.9612], ["O", 0.0116, 0.3569, 0.8564], ["Ga", 0.1708, 0.1581, 0.8978], ["O", 0.8561, 0.1854, 0.9615], ["Sc", 0.977, 0.0635, 0.7284], ["O", 0.0054, 0.5108, 0.6462], ["Ga", 0.0589, 0.7216, 0.7867], ["O", 0.3084, 0.0877, 0.6929], ["Sc", 0.004, 0.3371, 0.6732], ["O", 0.6621, 0.4396, 0.9027], ["Ga", 0.6694, 0.3215, 0.7871], ["O", 0.5272, 0.502, 0.9581], ["O", 0.3199, 0.6406, 0.6448], ["O", 0.7585, 0.3375, 0.7532], ["O", 0.2798, 0.6311, 0.7375], ["Ga", 0.853, 0.8728, 0.7913], ["O", 0.6719, 0.6505, 0.8567], ["Ga", 0.4264, 0.2924, 0.8173], ["O", 0.6734, 0.4553, 0.6899], ["O", 0.3708, 0.9884, 0.748], ["Ga", 0.0011, 0.847, 0.9398], ["O", 0.624, 0.1574, 0.8629], ["Ga", 0.3252, 0.9998, 0.939], ["Ga", 0.9979, 0.5089, 0.8399], ["O", 0.447, 0.1357, 0.9106], ["O", 0.9736, 0.4874, 0.96], ["O", 0.6229, 0.8058, 0.9618], ["Ga", 0.6771, 0.098, 0.8271], ["Sc", 0.5033, 0.3255, 0.9318], ["O", 0.6645, 0.3199, 0.9592], ["Ga", 0.1504, 0.2074, 0.7795], ["O", 0.9964, 0.0067, 0.9602], ["O", 0.2314, 0.8568, 0.803], ["O", 0.0111, 0.5406, 0.7999], ["O", 0.2472, 0.1577, 0.8066], ["Ga", 0.3176, 0.484, 0.6629], ["O", 0.5662, 0.1516, 0.6937], ["Ga", 0.3038, 0.474, 0.9294], ["Sc", 0.2095, 0.4102, 0.7257], ["Sc", 0.1609, 0.1352, 0.674], ["O", 0.2955, 0.8303, 0.9161], ["O", 0.496, 0.1787, 0.7995], ["O", 0.8374, 0.7144, 0.9614], ["Sc", 0.3305, 0.7846, 0.835], ["O", 0.9981, 0.7001, 0.9141], ["Sc", 0.8305, 0.661, 0.8824], ["Ga", 0.0102, 0.173, 0.9483], ["O", 0.2163, 0.8421, 0.6474], ["Ga", 0.8204, 0.3243, 0.9454], ["O", 0.4637, 0.9727, 0.9605], ["O", 0.1514, 0.9902, 0.9136], ["Ga", 0.6652, 0.6814, 0.9435], ["O", 0.156, 0.4977, 0.9137], ["O", 0.6285, 0.444, 0.8056], ["O", 0.8314, 0.3395, 0.6891], ["Ga", 0.4347, 0.1091, 0.8721], ["O", 0.9855, 0.1898, 0.7613], ["O", 0.3402, 0.8187, 0.6925], ["Sc", 0.6662, 0.644, 0.6728], ["O", 0.6926, 0.3321, 0.6425], ["O", 0.9631, 0.8007, 0.8027], ["O", 0.8243, 0.1488, 0.6478], ["Ga", 0.3918, 0.9987, 0.7858], ["Ga", 0.2859, 0.4798, 0.7998], ["O", 0.1775, 0.1231, 0.7465], ["O", 0.4908, 0.5023, 0.6477], ["Ga", 0.8335, 0.4895, 0.6656], ["Ga", 0.006, 0.1894, 0.8382], ["O", 0.7921, 0.9826, 0.7019], ["Sc", 0.4669, 0.3063, 0.6816], ["O", 0.0352, 0.6567, 0.6938], ["O", 0.3061, 0.6555, 0.9596], ["O", 0.8445, 0.8898, 0.7529], ["Sc", 0.1383, 0.6507, 0.9376], ["O", 0.8396, 0.4972, 0.8566], ["O", 0.7801, 0.2572, 0.8063], ["O", 0.0435, 0.7205, 0.7469], ["O", 0.8304, 0.2769, 0.9068], ["O", 0.6322, 0.937, 0.9054], ["Ga", 0.1076, 0.6128, 0.7276], ["Ga", 0.0193, 0.3491, 0.8952], ["Sc", 0.9437, 0.3378, 0.7738], ["Sc", 0.5913, 0.7494, 0.8821], ["O", 0.1809, 0.51, 0.6878], ["O", 0.9668, 0.035, 0.8121], ["O", 0.105, 0.3265, 0.808], ["O", 0.1727, 0.3367, 0.9601], ["Ga", 0.5265, 0.7962, 0.7859], ["Ga", 0.3343, 0.1191, 0.7334], ["O", 0.321, 0.3255, 0.9123], ["Sc", 0.1509, 0.818, 0.8838], ["O", 0.0338, 0.4299, 0.7379]]}, "definitions": "The barrier for holes is the channel's valence edge less the insulator's, and that for electrons is the insulator's conduction edge less the channel's. By our own rule, the glass's valence edge passes over one filled level for every 20 anions, which in oxides usually puts it 0.2 to 0.7 eV under the highest, and with nitrogen can put it further. Its conduction edge passes over up to as many empty levels that are spread over fewer than ten atoms.", "run_times": ["r²SCAN and HSE06 on the channel's crystal (4 atoms): 11 s on 16 vCPUs (Intel Xeon).", "melt, quench and vibrations of the glass with PET-MAD, 6 runs (115 atoms): 1,073 to 2,518 s each on 4 vCPUs (AMD EPYC, Intel Xeon).", "r²SCAN relaxation of the glass in the DFT code, 6 runs (115 atoms): 68 to 419 s each on 16 vCPUs (AMD EPYC, Intel Xeon).", "levels of the glass in the DFT code, once with HSE06 and twice with dielectric-dependent PBE0, 6 runs (115 atoms): 384 to 700 s each on 16 vCPUs (AMD EPYC, Intel Xeon).", "melt and quench of the insulator on the channel with PET-MAD, 10 runs (302 atoms): 812 to 4,090 s each on 16 vCPUs (AMD EPYC, Intel Xeon).", "r²SCAN relaxation of the stack in the DFT code, 10 runs (392 atoms): 371 to 760 s each on 16 vCPUs (AMD EPYC)."]}